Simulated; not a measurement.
{"formula": "Hf2Co3Al", "space_group": "P6_3/mmc", "property": "magnetic moments under pressure", "method": {"name": "r²SCAN, from cells of slightly less and more volume with the shape and atoms relaxed, at 0 K", "program": "dft", "known_error": "In our tests of r²SCAN on three strongly magnetic metals, the net moment's fall with pressure was within 12% of the measured one in two of them, but three times too small in YFe₂, and in 29 crystals whose d ln m/d ln V was 1 or more, another meta-GGA found no magnetic order in half, and typically differed by a factor of two in the rest."}, "notes": ["The values leave out spin–orbit coupling.", "The remaining notes are on the crystal's structure and ground state.", "r²SCAN puts the magnetic metals Cr, Fe and Co too low in energy beside many of their compounds, so one that has been made can seem unstable, most of all where that element is among its competing phases."], "caution": "The crystal's structure or ground state is in some doubt; see the notes after the results.", "values": {"log_moment_slope_with_log_volume": null, "hydrostatic_bulk_modulus_GPa": 159}, "structure": {"cell": {"a": 5.029, "c": 7.593}, "sites": [["Hf", "4f", "1/3", "2/3", 0.0599], ["Co", "6h", 0.8279, 0.6558, 0.25], ["Al", "2a", 0, 0, 0]], "relaxed_in": "r²SCAN", "starting_structure": "a calculated one from the Alexandria database"}, "ground_state": {"method": "r²SCAN", "program": "dft", "energy_above_hull_meV_per_atom": 141, "magnetic_order": "antiferromagnetic", "kind_of_order_is_decided_in_this_method": false}, "notes_on_the_results": {"notes": ["With 2% less and more volume (steps of 0.02 in ln V), and the shape and atoms relaxed, in the same magnetic order, the pressure changes by +3.52 and −2.86 GPa, which is a bulk modulus of 159 GPa. Each 1% of volume changes a by 0.32% and c by 0.37%.", "The moments are lost when squeezed, so no slope is given. From the squeezed cell to the stretched one, the integral of the spin density's size is 0.000, 0.190 and 0.350 μB per atom.", "The remaining notes are on the crystal's structure and ground state.", "The magnetic order is undecided, since the lowest states are too close to rank with confidence. DFT often gives a metal weak moments that the real one lacks, so this one's may not be real."]}, "run_times": {"this_property": ["r²SCAN relaxation in a fixed cell, 10 runs (24 atoms, 280 k-points, spin-polarised): from 2.6 min to 5.4 min (both of those: 4 steps) on 16 vCPUs (Intel Xeon), summing to 37 min."]}}